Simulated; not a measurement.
{"formula": "Rb2Zn3(SeO3)4", "space_group": "P2_1/c", "property": "relaxed structure and ground state", "method": {"name": "r²SCAN+D3", "program": "dft", "in_general": "The crystal is relaxed with density functional theory in a plane-wave PAW code, using r²SCAN+D3, with spin. That is r²SCAN, a meta-GGA functional, with the D3(BJ) correction for dispersion forces. DFT starts from a learned potential's guess (PET-MAD or PET-OMat) where that lies near the starting structure, and from the starting structure too where the guess goes far. A few collinear magnetic orders are tried wherever a moment survives, and the relaxation keeps the starting symmetry unless such an order lowers it. All this is at 0 K, for perfectly ordered crystals, without zero-point energy, spin–orbit coupling or a Hubbard U. D3 adds an attraction between pairs of atoms, whose strength goes by their elements and their numbers of neighbours. It is used with Becke–Johnson damping and without its three-body term. D4 has one, but its pair terms differ too, since they depend on charges and have other fitted numbers. In the binding between layers, chains or molecules, that difference outweighed the triples in about half of 38 crystals that we compared. For some elements the pairs' strength can change abruptly with the number of neighbours, which put steps of up to 75 meV per atom in the energies of their measured crystals as we scaled the cells. Such steps turned up with Cr, Mn, Fe, Co, Ni, Ge, Mo, Tc, Ru, Pd, In, Sn, W, Re, Tl and Pb, though seldom with some of them."}, "structure": {"cell": {"a": 14.071, "b": 6.99, "c": 14.595, "beta": 94.22}, "sites": [["Rb", "4e", 0.0005, 0.1326, 0.337], ["Rb", "4e", 0.4947, 0.6625, 0.1714], ["Zn", "4e", 0.1071, 0.1589, 0.0777], ["Zn", "4e", 0.2596, 0.1052, 0.7717], ["Zn", "4e", 0.3861, 0.1258, 0.0785], ["Se", "4e", 0.1181, 0.6203, 0.4038], ["Se", "4e", 0.2457, 0.5545, 0.7268], ["Se", "4e", 0.2559, 0.0028, 0.5524], ["Se", "4e", 0.384, 0.6758, 0.4063], ["O", "4e", 0.0127, 0.726, 0.3681], ["O", "4e", 0.0802, 0.086, 0.9492], ["O", "4e", 0.1437, 0.0736, 0.5709], ["O", "4e", 0.1499, 0.5486, 0.2993], ["O", "4e", 0.1776, 0.5631, 0.6254], ["O", "4e", 0.2008, 0.1444, 0.2756], ["O", "4e", 0.3042, 0.202, 0.5076], ["O", "4e", 0.3096, 0.5018, 0.161], ["O", "4e", 0.3542, 0.0255, 0.1989], ["O", "4e", 0.3734, 0.041, 0.8534], ["O", "4e", 0.4056, 0.6192, 0.5186], ["O", "4e", 0.493, 0.7518, 0.378]], "relaxed_in": "r²SCAN+D3", "starting_structure": "a measured one from the Crystallography Open Database", "before_relaxation": {"space_group": "P2_1/c", "cell": {"a": 14.063, "b": 7.103, "c": 14.608, "beta": 94.31}, "sites": [["Rb", "4e", 0.0001, 0.1315, 0.339], ["Rb", "4e", 0.4964, 0.6597, 0.1673], ["Zn", "4e", 0.1052, 0.1591, 0.0758], ["Zn", "4e", 0.2582, 0.101, 0.7702], ["Zn", "4e", 0.3867, 0.1257, 0.0782], ["Se", "4e", 0.1187, 0.6181, 0.4045], ["Se", "4e", 0.2446, 0.5437, 0.7274], ["Se", "4e", 0.2556, 0.0068, 0.552], ["Se", "4e", 0.383, 0.6713, 0.4061], ["O", "4e", 0.016, 0.7262, 0.3717], ["O", "4e", 0.0794, 0.0836, 0.9475], ["O", "4e", 0.145, 0.0764, 0.5702], ["O", "4e", 0.1504, 0.5539, 0.3008], ["O", "4e", 0.1774, 0.5582, 0.6274], ["O", "4e", 0.2006, 0.15, 0.2735], ["O", "4e", 0.3058, 0.1983, 0.5095], ["O", "4e", 0.308, 0.5044, 0.1594], ["O", "4e", 0.3518, 0.0324, 0.1998], ["O", "4e", 0.3717, 0.0399, 0.8534], ["O", "4e", 0.4045, 0.6162, 0.5178], ["O", "4e", 0.4908, 0.7456, 0.3788]]}}, "values": {"volume_Å3_per_atom": 17.04, "density_g_per_cm3": 4.06, "formation_energy_eV_per_atom": -1.341, "band_gap_eV": 4.59, "least_direct_gap_eV": 4.61, "magnetic_order": "none"}, "measured": ["The calculation began from the structure of COD 1560652 (Lü et al., Journal of Solid State Chemistry, 2016, doi:10.1016/j.jssc.2016.09.031)."], "notes_on_the_results": {"notes": ["Relaxed Rb₂Zn₃(SeO₃)₄: space group P2_1/c, 84 atoms in the primitive cell, 17.04 Å³ per atom, 4.06 g/cm³", "Neighbours: Rb1 and Rb2 have 7 O at 2.75 to 3.36 Å [1 more O at 3.56 to 3.65 Å]. Zn1, Zn2 and Zn3 have 4 O at 1.92 to 1.98 Å [ZnO₄, with angles of 92 to 131°]. Se1, Se2, Se3 and Se4 have 3 O at 1.69 to 1.70 Å [SeO₃ trigonal pyramid]. O1 and O12 have 1 Se at 1.70 Å, 1 Zn at 1.97 to 1.98 Å (Se–O–Zn 122 to 124°) and 2 Rb at 2.88 to 3.08 Å. O2, O3, O4, O6, O8, O10 and O11 have 1 Se at 1.69 to 1.70 Å, 1 Zn at 1.94 to 1.98 Å (Se–O–Zn 121 to 128°) and 1 Rb at 2.75 to 3.02 Å. O5 has 1 Se at 1.70 Å, 1 Zn at 1.94 Å (Se–O–Zn 122°) and 1 Rb at 3.36 Å. O7 has 1 Se at 1.70 Å and 1 Zn at 1.92 Å (Se–O–Zn 123°). O9 has 1 Se at 1.70 Å, 1 Zn at 1.97 Å (Se–O–Zn 127°) and 2 Rb at 2.90 and 3.26 Å. The shortest Rb–Zn distance is 3.79 Å and Zn–Zn 3.80 Å.", "DFT ends in this structure both from the starting structure and from a learned potential's guess.", "Formation energy: −1.341 eV per atom, from bcc Rb (space group Im-3m), hcp Zn (space group P6_3/mmc), trigonal Se (space group P3_121) and O₂ molecules.", "Magnetism: no moments survive from a start with parallel spins.", "Band gap (r²SCAN+D3): 4.59 eV, indirect, from Γ to a point near k = (0.31, 0.03, −0.2). At their nearest, the two edges' k-points lie 0.16 Å⁻¹ apart. The least direct gap is 4.61 eV, at Γ. Here k is in the reciprocal axes of the conventional cell."]}, "run_times": {"this_calculation": ["The learned potential PET-MAD, first guess at the structure, which DFT may not use (84 atoms): 20 s on 4 vCPUs (Intel Xeon).", "r²SCAN+D3 single point, 3 runs (84 atoms): from 42 s (8 k-points, spin-polarised) to 50 s (36 k-points) on 16 vCPUs, summing to 2.2 min.", "r²SCAN+D3 relaxation, 2 runs (84 atoms): 39 s (4 k-points, 6 steps) and 73 s (8 k-points, 8 steps) on 16 vCPUs (AMD EPYC).", "r²SCAN+D3 single point with band energies, 3 runs (84 atoms, 8 k-points): from 40 s (bands at 17 k-points) to 2.9 min (bands at 40 k-points) on 16 vCPUs, summing to 4.9 min.", "s-dftd3, D3 dispersion energies at several volumes (84 atoms): 1 s on 4 vCPUs (Intel Xeon).", "Together these used 2.4 vCPU-hours."]}}